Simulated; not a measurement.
{"formula": "YRu2Zn2C", "space_group": "P4/mmm", "property": "optical response and colour of a metal", "method": {"name": "r²SCAN", "program": "dft", "known_error": "In our tests on 21 metals, its reflectance near 633 nm missed the measured one by 4 percentage points in the median, but by 19 to 28 in copper, TiN and AuAl₂, and in an earlier test by 38 in VN."}, "notes": ["The spectrum is that of independent particles, without local fields or spin–orbit coupling. The free electrons' damping isn't calculated, but taken as 0.1 eV. The transitions between bands are smeared by 0.1 eV, and their lifetimes, which would smooth peaks and dips, are left out.", "A reflectance is a flat surface's at normal incidence, and the colour is that of its mirror reflection in daylight. They and ε are means over polarisations. The film is free-standing and has that mean ε, and the sunlight is AM1.5G. The sphere is far smaller than the wavelength, and a value for a range is a mean over photon energy.", "The lowest plasmon is taken as the first energy at which ε₁ rises through zero with an ε₂ under 2, or under 5 if that zero is sharp. The strongest peak of energy loss can lie far higher. Over 8 eV ε₁ often grazes zero, so the plasmon can be many eV wide, and another zero could have counted. Its energy hasn't been tested against measurement."], "structure": {"cell": {"a": 4.069, "c": 5.419}, "sites": [["Y", "1a", 0, 0, 0], ["Ru", "2e", 0, 0.5, 0.5], ["Zn", "2h", 0.5, 0.5, 0.2177], ["C", "1b", 0, 0, 0.5]], "relaxed_in": "r²SCAN", "starting_structure": "a calculated one from the Alexandria database"}, "values": {"unscreened_plasma_energy_of_free_electrons_eV": 4.16, "least_unscreened_plasma_energy_over_polarisations_eV": 3.76, "polarisation_of_plasmon_and_onset": "across c", "lowest_plasmon_eV": 15.11, "interband_onset_eV": null, "reflectance_percent": {"450 nm": 46, "550 nm": 52, "633 nm": 50, "650 nm": 50}, "permittivity_at_633_nm": {"ε1": 2.7, "ε2": 18}, "interband_ε2": {"0.5 eV": 25, "0.75 eV": 32, "1 eV": 38, "1.25 eV": 21, "1.5 eV": 17, "2 eV": 18, "3 eV": 11, "5 eV": 7.5}, "colour_CIELAB": {"L*": 77, "a*": -2, "b*": 4, "C*": 5}, "sunlight_absorbed_by_an_opaque_piece_percent": 46, "daylight_through_a_10_nm_film_percent": 26, "width_of_hyperbolic_range_eV": 0.0, "absorption_of_a_small_sphere_in_water_um2_per_um3": {"400 to 700 nm": 17, "700 to 1350 nm": 6.2}, "mean_interband_ε2_from_800_to_2500_nm": 27}, "ground_state": {"method": "r²SCAN", "program": "dft", "energy_above_hull_meV_per_atom": 0, "magnetic_order": "none"}, "notes_on_the_results": {"notes": ["The free electrons' plasma energy is 4.16 eV (4.3 across c and 3.8 along c). The plasmon is given for light polarised across c, where the crystal conducts best. That polarisation's ε₁ first rises through zero at 0.80 eV, but with an ε₂ of 40 that is too damped to count as a plasmon. The lowest zero that is sharp, or has little loss, is the plasmon at 15.11 eV.", "Up to 8 eV, the mean ε₂ of the transitions between bands has local peaks of 39 at 0.9 eV and 13 at 4.0 eV. For light polarised across c, the ε₂ of the transitions between bands is already over 1 at 0.3 eV, the lowest energy that is looked at, so no onset is given. A clear window, in which it stays under 1 just above the plasmon, is looked for only where the plasmon lies under 5 eV.", "At 633 nm, depending on the polarisation, it reflects 46% across c and 56% along c, a contrast of 9 points by the unrounded values.", "Between 0.5 and 5 eV, a small sphere of it in water absorbs with its most prominent peak at 1.47 eV, where its cross-section for each volume is 9.1 μm² per μm³ and ε is 0.06 + 13i for the polarisation that absorbs most. By 5 eV that cross-section has risen further, to 59. The sphere's plasmon needs ε₁ near −3.5 and a small ε₂.", "From 1.97 eV to 4.07 eV, ε₁ is negative for one polarisation and positive for another, and that is the widest of several such stretches. But to count as hyperbolic it has to be larger in size than ε₂ in both, and no such range is 0.05 eV wide. Within that stretch it comes nearest at 3.56 eV, where ε is 3.6 + 8.8i across c and −2.5 + 9.4i along c."]}, "run_times": {"this_property": ["r²SCAN single point with independent-particle optics (6 atoms, 640 k-points, 320-point k-mesh for the optics, 80 bands, k·p interpolation between the k-points): 41 s on 4 vCPUs (AMD EPYC)."]}}